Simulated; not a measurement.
{"formula": "Ca2NiAl3", "space_group": "P6_3/mmc", "property": "surface energy and work function", "of": {"face": "(1 0 -1 1)", "terminations": ["half a plane of Ca, with Al at 0.18 Å beneath it as cut", "half a plane of Ca, with Ca at 0.70 Å and 2 Al at 1.26 Å beneath it as cut"]}, "method": {"name": "r²SCAN on a slab", "program": "dft", "known_error": "In our r²SCAN tests, work functions were 0.2 eV too low on average and up to 0.7 (37 faces of 16 crystals), and five elements' mean surface energies within 21% of measurement; compounds' are untested."}, "notes": ["The slab has no spin, so any moment that Ni would take up at the face is left out.", "The surface stress is rough: in our test on one face of a metal, it went from 0.8 to 1.9 N/m with the mesh and the thickness.", "The cut leaves half of one plane on each side, and a face that ends in a whole plane can have very different values.", "The cut breaks 24.5 Ca–Al (3.13 to 3.25 Å), 10.0 Ca–Ni (3.26 Å), 7.3 Al–Al (2.67 to 2.92 Å), 7.3 Ca–Ca (3.32 to 3.37 Å) and 5.4 Ni–Al (2.64 Å) bonds per nm², for the two new faces together.", "The slab's two sides differ, so its energy and stress are their means, and any pair of numbers is in the order of the terminations.", "The slab is bare and stoichiometric. A learned potential (PET-OMat) chose its cut and starting positions, from which r²SCAN relaxed it, with its middle held. A reconstruction may have been missed, and no other thickness was tried."], "values": {"mean_surface_energy_J_per_m2": 1.11, "work_function_eV": [3.57, 2.66], "mean_tensile_surface_stress_averaged_over_directions_N_per_m": 1.3, "outer_atoms_move_out_from_slab_middle_A": [{"Ca": 0.05}, {"Ca": -0.04}]}, "structure": {"cell": {"a": 5.591, "c": 8.58}, "sites": [["Ca", "4f", "1/3", "2/3", 0.0567], ["Ni", "2a", 0, 0, 0], ["Al", "6h", 0.841, 0.682, 0.25]], "relaxed_in": "r²SCAN", "starting_structure": "a calculated one from the Alexandria database", "slab": {"atoms": 72, "thickness_A": 12.7, "surface_cell": {"a": 10.24, "b": 11.18, "gamma": 105.8}}}, "ground_state": {"method": "r²SCAN", "program": "dft", "energy_above_hull_meV_per_atom": 36, "magnetic_order": "none"}, "notes_on_the_results": {"notes": ["Another cut of this face gives 1.11 J/m², as the mean of its two sides.", "Another cut of this face gives 1.12 J/m²."]}, "run_times": {"this_property": ["The learned potential PET-OMat, first guess at the structure, which DFT may not use (12 atoms): 8 s on 4 vCPUs (Intel Xeon).", "The learned potential PET-OMat, screening and relaxations of candidate slabs, 3 runs (at most 112 atoms): from 48 s (1 face) to 4.1 min (12 faces) on 16 vCPUs (AMD EPYC), summing to 6.4 min.", "r²SCAN relaxation in a fixed cell, 6 runs (cell with vacuum): from 20 s (24 atoms, 49 k-points, 4 steps) to 4.4 min (72 atoms, 16 k-points, 8 steps) on 16 vCPUs, summing to 8.6 min.", "r²SCAN single point, 10 runs: from 15 s (12 atoms, 980 k-points) to 2.9 min (36 atoms, 60 k-points, cell with vacuum) on 16 vCPUs, summing to 10 min.", "r²SCAN single point (12 atoms, 800 k-points): 31 s on 4 vCPUs (Intel Xeon).", "Together these used 6.8 vCPU-hours.", "These runs were for 6 cuts of its faces together."]}}